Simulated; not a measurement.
{"formula": "Ti2PTe", "space_group": "R3m", "property": "orbital make-up of the electronic states", "method": {"name": "r²SCAN, with Löwdin's projections of the states", "program": "our DFT code", "known_error": "In our tests on 61 crystals, our DFT code and VASP agreed within 0.05 eV on a centre and 1 point on a share nine times in ten, but another choice of orbitals often changes a share by 10 to 60% of itself, and typically moves a centre by 0.1 eV, or by 0.3 for an early metal's d and 0.7 for a metal's p."}, "notes": ["Our DFT code projects the states on free atoms' orbitals, made orthogonal by Löwdin's method, and our own script averages over energy, so counts and shares are approximate.", "A shell's centre is the mean energy of the middle 80% of its filled states, over all its element's atoms, and its marks are the means around their 10% and 90% points. Its count includes its share of the bonds, so a formally empty shell has one too.", "Energies are from the Fermi level, and states are counted down to −17 eV. A shell may have gaps between its marks, so its centre is a mean and needn't be a level. Weight in a distant band can pull a mark far out, and the centre too.", "Densities of states are of both spins, and are converged to about 5%, except beside narrow peaks and in dips. Those at the Fermi level are averaged over about 0.1 eV, so beside a steep edge they take in its tail.", "The rest of the states lies in shells that aren't named, such as most elements' outer s, or in no orbital, as between the atoms. Most metals' empty p shells aren't projected on, so their neighbours' counts and shares take in part of that weight.", "These states are calculated without spin–orbit coupling, which would split Te 5p."], "structure": {"cell": {"a": 3.652, "c": 19.124}, "sites": [["Ti", "3a", 0, 0, 0], ["Ti", "3a", 0, 0, 0.2034], ["P", "3a", 0, 0, 0.6008], ["Te", "3a", 0, 0, 0.7701]], "relaxed_in": "r²SCAN", "starting_structure": "a calculated one from the Alexandria database"}, "values": {"filled_shells": {"Ti 3d": {"electrons_per_atom": 3.1, "centre_eV": -2.57, "lower_mark_eV": -6.6, "upper_mark_eV": -0.4}, "P 3p": {"electrons_per_atom": 3.8, "centre_eV": -4.46, "lower_mark_eV": -6.1, "upper_mark_eV": -2.9}, "Te 5s": {"electrons_per_atom": 1.7, "centre_eV": -12.65, "lower_mark_eV": -13.7, "upper_mark_eV": -9.9}, "Te 5p": {"electrons_per_atom": 4.4, "centre_eV": -4.36, "lower_mark_eV": -6.4, "upper_mark_eV": -2.3}}, "states_at_the_fermi_level_per_eV_per_atom": 0.65, "mean_states_per_eV_per_atom_in_ranges_from_the_fermi_level": {"−1.5 to 0 eV": 0.44, "−0.3 to 0 eV": 0.54, "0 to 0.3 eV": 0.81, "0 to 1.5 eV": 1.34}, "shares_at_the_fermi_level_percent": {"Ti 3d": 88, "Te 5p": 4, "P 3p": 2, "Te 5s": 1, "the rest": 5}, "states_at_the_fermi_level_per_eV_per_atom_of_its_element": {"Ti 3d": 1.15, "P 3p": 0.056, "Te 5s": 0.017, "Te 5p": 0.11}}, "ground_state": {"method": "r²SCAN", "program": "our DFT code", "energy_above_hull_meV_per_atom": 102, "magnetic_order": "none"}, "notes_on_the_results": {"notes": ["Within 1.5 eV of the Fermi level the density of states, per eV and atom and averaged over about 0.1 eV, is highest (1.94) at +1.00 eV. Within 1.5 eV of the Fermi level it is lowest (0.16) at −0.60 eV."]}, "run_times": {"this_property": ["Our DFT code, r²SCAN single point with density of states (4 atoms, 11×11×11 k-mesh, 21×21×21 k-mesh for the density of states): 11 s on 16 vCPUs (AMD EPYC)."]}}